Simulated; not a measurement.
{"formula": "La3Cu2S6", "space_group": "I4/mmm", "property": "electric field gradients and quadrupole couplings", "method": {"name": "r²SCAN", "program": "dft", "known_error": "In our tests on 74 crystals, 83 quadrupole couplings of various elements lay typically 10% from the measured ones, and within 25% four times in five, though small ones can be far off."}, "notes": ["The gradients are for atoms at rest. Vzz is the tensor's principal value of largest size. A coupling is the size of eQVzz/h, for the isotope's tabulated quadrupole moment Q (Stone, IAEA, INDC(NDS)-0833, 2021). A site's number counts its element's sites in the structure's order."], "structure": {"cell": {"a": 4.569, "c": 22.878}, "sites": [["La", "2a", 0, 0, 0], ["La", "4e", 0, 0, 0.1725], ["Cu", "4e", 0, 0, 0.4023], ["S", "4e", 0, 0, 0.2956], ["S", "8g", 0, 0.5, 0.0824]], "relaxed_in": "r²SCAN", "starting_structure": "a calculated one from the Alexandria database"}, "values": {"sites": {"La1": {"Vzz_1e21_V_per_m2": -4.95, "asymmetry": 0.0, "isotope": "139La", "quadrupole_coupling_size_MHz": 24.7, "highest_NQR_line_MHz": 5.29}, "La2": {"Vzz_1e21_V_per_m2": -11.6, "asymmetry": 0.0, "isotope": "139La", "quadrupole_coupling_size_MHz": 57.8, "highest_NQR_line_MHz": 12.4}, "Cu": {"Vzz_1e21_V_per_m2": -1.59, "asymmetry": 0.0, "Vzz_axis": "along c (towards a neighbouring S)", "isotope": "63Cu", "quadrupole_coupling_size_MHz": 8.43, "highest_NQR_line_MHz": 4.22}, "S1": {"Vzz_1e21_V_per_m2": -0.59, "asymmetry": 0.0, "isotope": "33S", "quadrupole_coupling_size_MHz": 0.995, "highest_NQR_line_MHz": 0.497}, "S2": {"Vzz_1e21_V_per_m2": 6.37, "asymmetry": 0.3, "isotope": "33S", "quadrupole_coupling_size_MHz": 10.7, "highest_NQR_line_MHz": 5.43}}}, "ground_state": {"method": "r²SCAN", "program": "dft", "energy_above_hull_meV_per_atom": 86, "magnetic_order": "none"}, "notes_on_the_results": {"notes": ["By Löwdin's projections, Cu's d orbitals hold 9.68 electrons, and dxy + dx²−y² − (dxz + dyz)/2 − dz² is −0.15, with z along the axis of Vzz. These counts move charge from anions to cations, so they compare only between sites with like neighbours, and to about 0.03 electron. A positive imbalance makes Vzz more positive, but uneven p orbitals, which aren't counted, often outweigh it.", "At La1, La2, S1 and S2, a coarser mesh of k-points may change the gradient by up to a quarter, or by 0.04 × 10²¹ V/m² where it is small."]}, "run_times": {"this_property": ["r²SCAN single point with electric field gradients (11 atoms, 800 k-points): 8 s on 16 vCPUs (AMD EPYC).", "r²SCAN single point with electric field gradients (11 atoms, 512 k-points): 16 s on 4 vCPUs (AMD EPYC).", "r²SCAN single point (11 atoms, 512 k-points): 20 s on 4 vCPUs (AMD EPYC).", "Together these used 4.5 vCPU-minutes."]}}